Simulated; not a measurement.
{"formula": "Tl3BiSb2Te6", "space_group": "C2/m", "property": "refractive index and optical absorption", "method": {"name": "r²SCAN with spin–orbit coupling, by independent particles, without excitons, local fields or phonons", "program": "dft"}, "notes": ["Optical spectrum by independent particles, in the DFT code with r²SCAN and spin–orbit coupling, on the structure that r²SCAN+rVV10 relaxed, without excitons, local fields or phonons. Each transition is smeared by 0.1 eV, which limits how well an onset is placed.", "The remaining notes are on the crystal's structure and ground state.", "The ground state's two gaps alone don't show whether spin–orbit coupling has inverted the bands.", "Without spin–orbit coupling, the gap in r²SCAN+rVV10 of a compound of Pb, Bi or Po can be far wider than the real one, as it is in PbTe and Bi₂Te₃.", "With spin–orbit coupling a gap in r²SCAN+rVV10 is usually too narrow, unless the bands are inverted, so it needn't be nearer the real one than the gap without."], "caution": "Some of these results are doubtful; see the notes after them.", "structure": {"cell": {"a": 7.736, "b": 13.395, "c": 8.231, "beta": 108.23}, "sites": [["Tl", "2a", 0, 0, 0], ["Tl", "4g", 0, 0.3366, 0], ["Bi", "2d", 0, 0.5, 0.5], ["Sb", "4h", 0, 0.1671, 0.5], ["Te", "4i", 0.2342, 0, 0.7206], ["Te", "8j", 0.244, 0.3305, 0.7233]], "relaxed_in": "r²SCAN+rVV10", "starting_structure": "a calculated one from the Alexandria database"}, "values": {"refractive_index_at_589_nm": null, "onset_of_direct_absorption_at_1_per_μm_eV": null}, "ground_state": {"method": "r²SCAN+rVV10", "program": "dft", "energy_above_hull_meV_per_atom": 1, "magnetic_order": "none"}, "notes_on_the_results": {"notes": ["Since the spectrum couldn't be moved to HSE06's gap, none of the figures in these notes is given as a value.", "The coupling has inverted r²SCAN's bands, as their symmetry shows, so the gap has closed and opened again. A shift would move such a gap the wrong way. So the spectrum isn't moved to HSE06's gap. r²SCAN's least direct gap is 0.17 eV with the coupling and 0.31 without, and its band gap 0.17 and 0.31.", "Averaged over polarisations, absorption reaches 1 per μm (10⁴ cm⁻¹) at 0.18 eV, which is 0.01 eV above the band gap of 0.17 eV, and 10 per μm at 0.81 eV. At 589 nm (2.10 eV) it is 119 per μm.", "The polarisations' onsets lie close together: their spread, from where one reaches 1 per μm to where all do, is 0.06 eV.", "Up to 7 eV, the mean ε₂, smoothed by 0.1 eV, has a peak of 56 at 1.9 eV.", "With the ions held, the mean permittivity is 47.05 in the static limit, for a long-wave index of 6.86 and a birefringence of 0.416. At 589 nm the mean refractive index is 4.30 (4.25 nearly perpendicular to the ab plane, 4.32 along b and 4.34 at 5° from a), with a birefringence of 0.100. That photon's energy lies above the direct gap, so the index there is the real part of a complex one, and can change fast with the wavelength. The mean index doesn't rise from 656 nm to 486, where it is 6.00 and 2.47, so it has no Abbe number.", "Sunlight (AM1.5G) offers 69.0 mA/cm² above the band gap of 0.17 eV, of which a film 500 nm thick on a mirror, with no reflection at its front, absorbs 68.8. With only the radiative loss of a perfect absorber with that gap, the film's efficiency would be 0.8%.", "Without the coupling, by the same functional and shift, absorption would reach 1 per μm at 0.72 eV, which is 0.41 eV above its band gap of 0.31 eV; at 589 nm the absorption would be 122 per μm and the index 5.71; the film's efficiency would be 4.6%."], "on_the_method": {"known_error": "Our tests don't cover a spectrum that fails its checks."}}, "run_times": {"this_property": ["r²SCAN single point, 2 runs (12 atoms): 10 s (3×3×3 k-mesh) and 34 s (100 k-points) on 4 vCPUs (Intel Xeon).", "r²SCAN single point with band energies, 2 runs (12 atoms, 63 k-points): 11 s (bands at 118 k-points) and 16 s (bands at 30 k-points) on 16 vCPUs.", "r²SCAN single point with band energies (12 atoms, 63 k-points, bands at 5 k-points): 22 s on 4 vCPUs (Intel Xeon).", "HSE06 single point with band energies, 2 runs (12 atoms, 36 k-points): 19 s (bands at 5 k-points) and 37 s (bands at 3 k-points) on 16 vCPUs.", "r²SCAN+SOC single point with band energies (12 atoms, 36 k-points, with a search for the band edges over many further k-points): 21 s on 16 vCPUs (Intel Xeon).", "r²SCAN+SOC ground state and band symmetries (12 atoms, 4×4×4 k-mesh): 61 s on 16 vCPUs (AMD EPYC).", "r²SCAN+SOC single point with independent-particle optics (12 atoms, 84 k-points, 672-point k-mesh for the optics, 320 bands): 27 min on 16 vCPUs (Intel Xeon).", "r²SCAN single point with independent-particle optics (12 atoms, 84 k-points, 672-point k-mesh for the optics, 160 bands): 2.0 min on 16 vCPUs (Intel Xeon).", "r²SCAN single point with independent-particle optics (12 atoms, 100 k-points, 160 bands, k·p interpolation between the k-points): 3.5 min on 4 vCPUs (Intel Xeon).", "Together these used 8.9 vCPU-hours."]}}